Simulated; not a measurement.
{"material": "amorphous Si₃N₄", "defect": "interstitial Cu", "method": "These results are calculated by density functional theory, in the hybrid HSE06 unless a key names another functional. The film is modelled by 6 periodic cells, with no surface, which were chosen from 32 for a low energy, a wide gap and few dangling bonds. First learned NEP potentials quenched them from the melt at about 20 K/ps and a chosen density, with springs against gas molecules, and the learned PET-MAD-S 1.6 annealed those. r²SCAN then aged each by keeping whichever of over 100 local disturbances lowered it, and r²SCAN+rVV10 relaxed it to zero stress. Plain r²SCAN then relaxed its atoms once more. Each site is a random hollow of a cell. The film only relaxes about the defect, and isn't melted or annealed with it, so an impurity that was there during growth may be bonded otherwise. The search can move the defect by a bond or more, and to another place at each charge. Our plane-wave PAW DFT code relaxed each charge at fixed volume and spin, first in r²SCAN (500 eV) from distorted starts and from the neighbouring charges' structures, and then in HSE06 (450 eV) from the best of those, and at some sites also from the bond that two holes make in the cell with nothing added, at Γ. Spin–orbit coupling and zero-point motion are left out. Charged cells have Kumagai and Oba's correction, and vertical levels that of Gake et al., both in our own code, with the film's dielectric constants from perturbation theory in r²SCAN, at Γ in one to three of its cells. A carrier that is trapped away from the defect gets a point charge of its own, even in a neutral cell. Where such a neutral has one pair and no spin, the defect's point charge is shifted by the dipole of the ions' moves. With a distant carrier the correction is rough, and can be off by more than the error stated below.", "known_error": "In our tests, mostly on vacancies, H and main-group guests in oxides and nitrides, a site's thermodynamic level in HSE06 moved by 0.05 eV in VASP at the same structures (root mean square), by 0.2 in a cell four times as large, and by 0.2 with 60% more starts, which moved a mean of six sites by 0.1. Most hardly moved, and a few by 1 eV or more. Those starts moved HSE06's vertical levels by 0.4 eV, and formation energies in both HSE06 and r²SCAN by 0.2, apart from two sites in Si₃N₄. Where we compared them, HSE06's gaps of such cells lay from about 1.5 eV under measured ones (SiO₂ and AlN) to about 1 over (Nb₂O₅), so whether a level near an edge is in a real film's gap isn't settled.", "check_against_measurements": "We found no measured level of an identified defect in an amorphous nitride. In HSE06, eleven vertical levels in amorphous oxides were 0.9 eV from measured absorption, photoemission and detrapping energies (root mean square), which misses our bar of 0.6, though an absorption also has the attraction that these leave out. The error in a change was 1.2 eV, against 2.1 for predicting none. HSE06's thermodynamic levels in two silicate glasses failed against redox potentials in melts: under 80% of pairs were in order, and changes were worse than predicting none. A melt compensates each charge and these cells don't, and the errors follow the defect's charge, by about 1 eV for each unit.", "definitions": "A level is the Fermi level at which two relaxed charges are equal in energy, whatever barrier lies between them. A vertical level keeps the atoms of its first charge, and has no attraction between electron and hole. Each method's edges are its own highest filled and lowest empty levels of the same cell with nothing added. They can be tail states, and they and the film's own traps can lie on the miscoordinated atoms that a fast quench leaves. U is the level at which a charge gains an electron less that at which it loses one. It is given only at sites where every carrier is on or beside the defect, and the spin on the Cu changes in both steps with no bond between anions made or broken, so its mean needn't be the difference of the mean levels. A carrier counts as spread if under about half of it lies in a sphere of 15 atoms' volume. So small a cell can't hold a shallow, hydrogen-like state. A state with no unpaired electron is spin-restricted. Each method has its own state of each charge, which is the lowest that it found before any correction, except that one with a spread carrier has to be 0.7 eV lower to count, and one with a carrier trapped elsewhere 0.5 eV. Charges that weren't tried can be lower, as the film itself can trap further carriers. A bond is any contact within 0.45 Å of the covalent radii's sum that no third atom bridges at over 80°. But two cations, or two anions, that have two N or O neighbours in common count as bonded only if they share a filled orbital near the gap. Formation energies have the Fermi level at the method's own valence edge, and exchange atoms with fcc Cu. They leave out what the glass itself gained, where undoing the defect shows a gain. If the Cu held all the change, its formal valence would be the charge.", "charges_tried": ["+3", "+2", "+1", "0", "−1"], "sites": 6, "levels": [{"charges": "+3/+2", "above_valence_edge_in_hse06_ev": null, "below_conduction_edge_in_hse06_ev": null, "above_valence_edge_by_site_in_hse06_ev": [0.16, -0.24, -0.38, -0.41, null, -0.6], "above_valence_edge_in_r2scan_ev": null, "notes_on_hse06": ["At 4 of the 6 sites it lies below the valence edge, so charge +3 is at best metastable.", "At 3 of the 6 sites a carrier lies mainly on the film's atoms beyond the defect's first neighbours at charge +3 and +2, in a trap that the film has anyway or that the defect made.", "At 2 of the 6 sites a carrier lies mainly on the film's atoms beyond the defect's first neighbours at charge +3, in a trap that the film has anyway or that the defect made.", "At 1 of the 6 sites there is no value, as our model of point charges can't reliably place the carriers of charge +3."]}, {"charges": "+2/+1", "above_valence_edge_in_hse06_ev": {"mean": 0.16, "standard_deviation": 0.21, "sites": 6}, "below_conduction_edge_in_hse06_ev": {"mean": 4.05, "standard_deviation": 0.25, "sites": 6}, "above_valence_edge_by_site_in_hse06_ev": [0.03, 0.29, 0.23, 0.47, -0.04, -0.05], "above_valence_edge_where_all_carriers_are_on_or_beside_the_defect_in_hse06_ev": {"mean": 0.38, "standard_deviation": 0.12, "sites": 2}, "above_valence_edge_in_r2scan_ev": {"mean": -0.41, "standard_deviation": 0.3, "sites": 6}, "notes_on_hse06": ["At 4 of the 6 sites a carrier lies mainly on the film's atoms beyond the defect's first neighbours at charge +2, in a trap that the film has anyway or that the defect made.", "At 2 of the 6 sites it lies below the valence edge, so charge +2 is at best metastable."]}, {"charges": "+1/0", "above_valence_edge_in_hse06_ev": {"mean": 2.76, "standard_deviation": 0.44, "sites": 6}, "below_conduction_edge_in_hse06_ev": {"mean": 1.45, "standard_deviation": 0.32, "sites": 6}, "above_valence_edge_by_site_in_hse06_ev": [3.19, 2.84, 3.13, 2.54, 2.88, 1.99], "above_valence_edge_where_all_carriers_are_on_or_beside_the_defect_in_hse06_ev": {"mean": 2.81, "standard_deviation": 0.48, "sites": 5}, "above_valence_edge_in_r2scan_ev": {"mean": 2.01, "standard_deviation": 0.44, "sites": 6}, "notes_on_hse06": ["At 1 of the 6 sites a carrier lies mainly on the film's atoms beyond the defect's first neighbours at charge 0, in a trap that the film has anyway or that the defect made."]}, {"charges": "0/−1", "above_valence_edge_in_hse06_ev": {"mean": 2.44, "standard_deviation": 0.37, "sites": 6}, "below_conduction_edge_in_hse06_ev": {"mean": 1.77, "standard_deviation": 0.3, "sites": 6}, "above_valence_edge_by_site_in_hse06_ev": [2.49, 2.57, 2.8, 2.33, 2.68, 1.77], "above_valence_edge_where_all_carriers_are_on_or_beside_the_defect_in_hse06_ev": {"mean": 2.45, "standard_deviation": 0.47, "sites": 4}, "above_valence_edge_in_r2scan_ev": {"mean": 1.8, "standard_deviation": 0.34, "sites": 6}, "notes_on_hse06": ["At 1 of the 6 sites a carrier lies mainly on the film's atoms beyond the defect's first neighbours at charge −1, in a trap that the film has anyway or that the defect made.", "At 1 of the 6 sites a carrier lies mainly on the film's atoms beyond the defect's first neighbours at charge 0 and −1, in a trap that the film has anyway or that the defect made."]}, {"charges": "+3/+1", "above_valence_edge_in_hse06_ev": null, "below_conduction_edge_in_hse06_ev": null, "above_valence_edge_by_site_in_hse06_ev": [0.1, 0.02, -0.08, 0.03, null, -0.32], "above_valence_edge_in_r2scan_ev": null, "notes_on_hse06": ["At 5 of the 6 sites a carrier lies mainly on the film's atoms beyond the defect's first neighbours at charge +3, in a trap that the film has anyway or that the defect made.", "At 2 of the 6 sites it lies below the valence edge, so charge +3 is at best metastable.", "At 1 of the 6 sites there is no value, as our model of point charges can't reliably place the carriers of charge +3."]}, {"charges": "+1/−1", "above_valence_edge_in_hse06_ev": {"mean": 2.6, "standard_deviation": 0.4, "sites": 6}, "below_conduction_edge_in_hse06_ev": {"mean": 1.61, "standard_deviation": 0.3, "sites": 6}, "above_valence_edge_by_site_in_hse06_ev": [2.84, 2.71, 2.96, 2.43, 2.78, 1.88], "above_valence_edge_where_all_carriers_are_on_or_beside_the_defect_in_hse06_ev": {"mean": 2.58, "standard_deviation": 0.48, "sites": 4}, "above_valence_edge_in_r2scan_ev": {"mean": 1.91, "standard_deviation": 0.38, "sites": 6}, "notes_on_hse06": ["At 2 of the 6 sites a carrier lies mainly on the film's atoms beyond the defect's first neighbours at charge −1, in a trap that the film has anyway or that the defect made."]}], "vertical_levels": [{"from_charge": "+2", "to_charge": "+1", "above_valence_edge_in_hse06_ev": {"mean": 1.41, "standard_deviation": 0.27, "sites": 2}, "below_conduction_edge_in_hse06_ev": {"mean": 2.89, "standard_deviation": 0.03, "sites": 2}, "above_valence_edge_by_site_in_hse06_ev": [null, 1.6, null, 1.23, null, null], "notes_on_hse06": ["At 4 of the 6 sites there is no value, as a carrier lay away from the defect, the orbital nearest the gap wasn't the defect's, the changed state wasn't found on it, or a calculation failed. Any mean leaves such sites out."]}, {"from_charge": "+1", "to_charge": "+2", "above_valence_edge_in_hse06_ev": {"mean": -0.49, "standard_deviation": 0.25, "sites": 2}, "below_conduction_edge_in_hse06_ev": {"mean": 4.8, "standard_deviation": 0.49, "sites": 2}, "above_valence_edge_by_site_in_hse06_ev": [null, -0.67, null, -0.32, null, null], "notes_on_hse06": ["At 4 of the 6 sites there is no value, as a carrier lay away from the defect, the orbital nearest the gap wasn't the defect's, the changed state wasn't found on it, or a calculation failed. Any mean leaves such sites out.", "At 2 of the 6 sites it lies within the valence band."]}, {"from_charge": "0", "to_charge": "+1", "above_valence_edge_in_hse06_ev": {"mean": 1.29, "standard_deviation": 0.59, "sites": 5}, "below_conduction_edge_in_hse06_ev": {"mean": 2.93, "standard_deviation": 0.55, "sites": 5}, "above_valence_edge_by_site_in_hse06_ev": [1.83, 0.86, 1.7, null, 1.58, 0.48], "notes_on_hse06": ["At 1 of the 6 sites there is no value, as a carrier lay away from the defect, the orbital nearest the gap wasn't the defect's, the changed state wasn't found on it, or a calculation failed. Any mean leaves such sites out."]}, {"from_charge": "0", "to_charge": "−1", "above_valence_edge_in_hse06_ev": {"mean": 3.68, "standard_deviation": 0.54, "sites": 5}, "below_conduction_edge_in_hse06_ev": {"mean": 0.55, "standard_deviation": 0.46, "sites": 5}, "above_valence_edge_by_site_in_hse06_ev": [4.22, 3.41, 4.1, null, 3.75, 2.89], "notes_on_hse06": ["At 1 of the 6 sites there is no value, as a carrier lay away from the defect, the orbital nearest the gap wasn't the defect's, the changed state wasn't found on it, or a calculation failed. Any mean leaves such sites out."]}, {"from_charge": "−1", "to_charge": "0", "above_valence_edge_in_hse06_ev": {"mean": 1.38, "standard_deviation": 0.4, "sites": 4}, "below_conduction_edge_in_hse06_ev": {"mean": 2.79, "standard_deviation": 0.24, "sites": 4}, "above_valence_edge_by_site_in_hse06_ev": [null, 1.73, 1.37, null, 1.6, 0.82], "notes_on_hse06": ["At 2 of the 6 sites there is no value, as a carrier lay away from the defect, the orbital nearest the gap wasn't the defect's, the changed state wasn't found on it, or a calculation failed. Any mean leaves such sites out."]}], "u_by_charge_in_hse06_ev": {"+1": {"mean": 2.55, "sites": 1}, "0": {"mean": -0.26, "standard_deviation": 0.05, "sites": 4}}, "states_in_hse06": [{"charge": "+3", "sites_by_where_its_carriers_lie": {"some trapped elsewhere in the film": 6}, "sites_where_it_is_the_lowest_of_the_charges_tried_somewhere_in_the_gap": 1, "sites_where_the_lowest_charge_is_unknown_as_one_has_no_energy": 1, "sites_by_unpaired_electrons": {"2": 4, "0": 2}, "sites_by_element_with_most_spin": {"N": 4}, "sites_with_a_new_bond_between_anions": {"N–N": 2}, "spin_on_the_added_Cu_where_the_state_has_unpaired_electrons": {"mean": 0.55, "standard_deviation": 0.06, "sites": 4}, "bonds_of_the_added_Cu": {"N": {"mean_number": 3.7, "mean_length_angstrom": 2.13}}, "formation_energy_in_r2scan_ev": null}, {"charge": "+2", "sites_by_where_its_carriers_lie": {"some trapped elsewhere in the film": 4, "on or beside the defect": 2}, "sites_where_it_is_the_lowest_of_the_charges_tried_somewhere_in_the_gap": 3, "sites_where_the_lowest_charge_is_unknown_as_one_has_no_energy": 1, "sites_by_unpaired_electrons": {"1": 6}, "sites_by_element_with_most_spin": {"N": 4, "Cu": 2}, "the_guests_spin_and_bonds_are_of": "the 2 of these sites with no carrier elsewhere", "spin_on_the_added_Cu_where_the_state_has_unpaired_electrons": {"mean": 0.58, "standard_deviation": 0.07, "sites": 2}, "bonds_of_the_added_Cu": {"N": {"mean_number": 4.5, "mean_length_angstrom": 2.16}}, "formation_energy_in_r2scan_ev": {"mean": 0.74, "standard_deviation": 0.85, "sites": 6}}, {"charge": "+1", "sites_by_where_its_carriers_lie": {"on or beside the defect": 6}, "sites_where_it_is_the_lowest_of_the_charges_tried_somewhere_in_the_gap": 5, "sites_where_the_lowest_charge_is_unknown_as_one_has_no_energy": 1, "sites_by_unpaired_electrons": {"0": 6}, "bonds_of_the_added_Cu": {"N": {"mean_number": 2.7, "mean_length_angstrom": 2.09}}, "formation_energy_in_r2scan_ev": {"mean": 0.33, "standard_deviation": 0.65, "sites": 6}}, {"charge": "0", "sites_by_where_its_carriers_lie": {"on or beside the defect": 5, "some trapped elsewhere in the film": 1}, "sites_where_it_is_the_lowest_of_the_charges_tried_somewhere_in_the_gap": 0, "sites_where_the_lowest_charge_is_unknown_as_one_has_no_energy": 1, "sites_by_unpaired_electrons": {"1": 6}, "sites_by_element_with_most_spin": {"Si": 3, "Cu": 3}, "the_guests_spin_and_bonds_are_of": "the 5 of these sites with no carrier elsewhere", "spin_on_the_added_Cu_where_the_state_has_unpaired_electrons": {"mean": 0.27, "standard_deviation": 0.04, "sites": 5}, "bonds_of_the_added_Cu": {"N": {"mean_number": 2.2, "mean_length_angstrom": 2.17}, "Si": {"mean_number": 1.6, "mean_length_angstrom": 2.54}}, "formation_energy_in_r2scan_ev": {"mean": 2.34, "standard_deviation": 0.84, "sites": 6}}, {"charge": "−1", "sites_by_where_its_carriers_lie": {"on or beside the defect": 4, "some trapped elsewhere in the film": 2}, "sites_where_it_is_the_lowest_of_the_charges_tried_somewhere_in_the_gap": 5, "sites_where_the_lowest_charge_is_unknown_as_one_has_no_energy": 1, "sites_by_unpaired_electrons": {"0": 6}, "the_guests_spin_and_bonds_are_of": "the 4 of these sites with no carrier elsewhere", "bonds_of_the_added_Cu": {"Si": {"mean_number": 2.2, "mean_length_angstrom": 2.48}, "N": {"mean_number": 1.5, "mean_length_angstrom": 2.11}}, "formation_energy_in_r2scan_ev": {"mean": 4.14, "standard_deviation": 1.01, "sites": 6}}], "film": {"cells": 6, "atoms_in_a_cell": {"N": 64, "Si": 48}, "atoms_of_all_its_cells_by_number_of_bonds_in_r2scan": {"N": {"2": 9, "3": 355, "4": 20}, "Si": {"4": 277, "5": 11}}, "density_in_r2scan_rvv10_g_per_cm3": 3.07, "static_dielectric_constant_in_r2scan": 8.51, "electronic_dielectric_constant_in_r2scan": 4.21, "gap_in_hse06_ev": 4.21, "gap_in_r2scan_ev": 3.29, "cells_found_to_trap_one_hole_stably_with_nothing_added_in_hse06": "6 of 6", "level_of_that_hole_above_valence_edge_in_hse06_ev": {"mean": 0.37, "standard_deviation": 0.08, "sites": 6}, "cells_found_to_trap_one_electron_stably_with_nothing_added_in_hse06": "6 of 6", "level_of_that_electron_above_valence_edge_in_hse06_ev": {"mean": 3.05, "standard_deviation": 0.23, "sites": 6}}, "run_times": ["a batch of r²SCAN relaxations in our DFT code, 134 runs (112 to 113 atoms): 10 to 438 s each on 16 vCPUs (AMD EPYC, Intel Xeon).", "a batch of HSE06 relaxations in our DFT code, 42 runs (112 to 113 atoms): 22 to 374 s each on 16 vCPUs (AMD EPYC).", "a batch of HSE06 single points in our DFT code, 6 runs (113 atoms): 55 to 170 s each on 16 vCPUs (AMD EPYC).", "a further HSE06 relaxation in our DFT code, 6 runs (113 atoms): 40 to 394 s each on 16 vCPUs (Intel Xeon).", "a further r²SCAN relaxation in our DFT code, 4 runs (113 atoms): 22 to 122 s each on 16 vCPUs (Intel Xeon)."]}